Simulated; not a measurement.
{"formula": "Pb2(SO4)F2", "space_group": "C2/c", "property": "point defect", "of": {"defect": "La on Pb's site"}, "method": {"name": "r²SCAN supercell at one k-point, searched from several starting structures in PBEsol, corrected for its size, and set against HSE06's band edges", "program": "VASP 6.6.1, with our DFT code for the band edges and the permittivity, and pydefect 0.10.1 for the correction"}, "notes": ["Charges from +1 to −1 were calculated, in a supercell of 54 atoms whose images lie 9.6 Å apart. There, at one mean-value k-point, away from Γ, VASP relaxed twelve defect structures with PBEsol, and then, with r²SCAN, the best at each charge that the defect held. A relaxation stops, often at its first step in the second functional, once it is predicted to gain under 4 meV more in the first or 8 meV in the second, and that gain is counted. One that runs out of steps may have up to 50 meV left. The size correction (after Kumagai and Oba) uses a static permittivity of 20 to 40 by axis.", "Only the nearest neighbours are listed, so longer bonds may be left out. In such a compound of Pb, HSE06's gap may be too wide as well as too narrow, and the levels' depths err with it. The edges' error also passes into the formation energies of charged states, and of those with a shallow or localised carrier.", "The remaining notes are on the crystal's structure and ground state.", "The gap in r²SCAN is typically 20 to 30% too narrow, by our tests.", "With spin–orbit coupling a gap in r²SCAN is usually too narrow, so it needn't be nearer the real one than the gap without."], "caution": "Some of these results are doubtful; see the notes after them.", "values": {"host_band_gap_eV": 5.05, "stable_charges": [1, 0], "further_charges_may_be_stable": true, "transition_levels": [{"charges": "+1/0", "above_valence_band_eV": null, "below_conduction_band_eV": null}], "formation_energy_with_fermi_level_at_valence_band_top_eV": {"+1": -2.05, "0": null}, "formation_energy_with_fermi_level_in_mid_gap_eV": 0.47, "growth_for_these_energies": {"favours_the_defect": "most", "chemical_potentials_from_elements_at_0_K_eV": {"La": -7.4, "Pb": -0.63}, "in_equilibrium_with": ["solid PbSO₄", "solid LaF₃ from the Materials Project", "solid PbS from the Materials Project", "solid Pb₂O(SO₄) from the Materials Project"]}, "unpaired_electrons": {"+1": 0, "0": 1}}, "structure": {"cell": {"a": 14.317, "b": 4.434, "c": 8.643, "beta": 107.91}, "sites": [["Pb", "8f", 0.155, -0.0118, 0.0765], ["S", "4e", 0, 0.5463, 0.25], ["O", "8f", -0.0054, 0.2562, 0.6077], ["O", "8f", 0.0899, 0.3609, 0.2874], ["F", "8f", 0.2471, 0.4677, 0.1209]], "relaxed_in": "r²SCAN", "starting_structure": "a measured one from the Crystallography Open Database"}, "ground_state": {"method": "r²SCAN", "program": "our DFT code", "energy_above_hull_meV_per_atom": 0, "magnetic_order": "none"}, "notes_on_the_results": {"notes": ["Aligned by the mean electrostatic potential, HSE06's valence-band top lies 0.54 eV below r²SCAN's, and its conduction-band bottom 0.25 eV above r²SCAN's, whose gap is 4.26 eV with the supercell's settings. These values leave out spin–orbit coupling, which narrows the ground state's gap by 0.52 eV. Unless it is said below, a deep level stays put while those edges move, so its depth changes by that edge's shift.", "The charges' crossing (+1/−1) lies 4.23 eV above the valence-band top.", "At a charge of +1, it has 4 F at 2.38 to 2.43 Å and 4 O at 2.49 to 2.72 Å, where Pb had 4 F at 2.47 to 2.63 Å and 4 O at 2.54 to 2.84 Å. At a charge of −1, it has 4 F at 2.18 to 2.49 Å and 4 O at 2.50 to 2.91 Å, where Pb had 4 F at 2.47 to 2.63 Å and 4 O at 2.54 to 2.84 Å, and lies 0.6 Å off the site, and one F atom has moved 1.0 Å towards the defect's site. At a charge of 0 the defect has the localised electron. 100% of its orbital is on one La. The La's 4 bonds to F, of 2.38 to 2.43 Å, lengthen by between 0.15 and 0.24 Å, and its 4 bonds to O, of 2.49 to 2.72 Å, lengthen by between 0.12 and 0.21 Å.", "The following capture's numbers are only for information, and aren't settled, since the energy of one of its two charges isn't. At a charge of 0 the defect can capture a hole from the valence-band top, which frees 3.86 eV. The atoms then move, by 3.4 amu^½ Å in mass-weighted distance, and give 1.49 eV to phonons, so the emission peaks at 2.38 eV. Of that relaxation, 0.52 eV is the correction for the cell's size, mostly for the ions' polarisation beyond it. The motion and its forces are only those within the cell. By the forces that set off that motion, the phonons' mean energy is 48 meV, and so the Huang–Rhys factor is 31. That makes the band 0.63 eV wide at half its height in the cold, and 0.74 eV at 300 K. The two states' parabolas cross 0.95 eV up, which is the classical barrier to capture without light. Any error in HSE06's gap passes into these energies.", "At a charge of −1 at least one starting structure didn't settle, or rearranged the whole cell, and is left out. Where La has a partly filled d or f shell, its levels are less sure, since r²SCAN misplaces such a shell.", "At a charge of 0 the electron settles on La, whose empty 4f levels r²SCAN puts too low, so that charge's energy and levels aren't settled. Whether a charge more negative than 0 is stable isn't known, since that turns on an energy that this method can't give.", "These numbers aren't settled, and are only for information. With the Fermi level at the valence-band top, the formation energy came out at 1.81 eV at a charge of 0 and 6.41 eV at −1. A localised carrier's energy is from an orbital of the distorted cell without it, and moves with its band edge from r²SCAN to HSE06. Counted from the valence-band top, the runs put the level (+1/0) at 3.86 eV and the level (0/−1) at 4.60 eV.", "F₂ and O₂ are taken as no richer than at 1000 K and 1 bar, and all else is at 0 K. With the Fermi level less than 2.05 eV above the valence-band top its energy is below zero, so it would form until it had pushed the Fermi level back."], "on_the_method": {"known_error": "Twenty donors' levels were 0.15 eV from measured ones on average, but the seven deeper than 0.1 eV were 0.4 off and the worst 1.4; formation energies were 0.5 eV off for Schottky and Frenkel pairs, nearly all in halides, and a like calculation of neutral oxygen vacancies was 0.8 eV off."}}, "run_times": {"this_property": ["Our DFT code, r²SCAN single point (18 atoms, 36 k-points): 10 s on 4 vCPUs (AMD EPYC).", "Our DFT code, r²SCAN single point (18 atoms, 144 k-points): 8 s on 16 vCPUs (AMD EPYC).", "Our DFT code, HSE06 single point with band energies (18 atoms, 30 k-points, bands at 3 k-points): 94 s on 16 vCPUs (AMD EPYC).", "Our DFT code, r²SCAN single point with band energies (18 atoms, 80 k-points, bands at 4 k-points): 16 s on 4 vCPUs (AMD EPYC).", "Our DFT code, r²SCAN DFPT Γ-point phonons, permittivity and Born charges with their ground state (18 atoms, 36 k-points, further k-points of its own for the field's response): 27 s on 16 vCPUs (AMD EPYC).", "pydefect, finite-size charge corrections, 20 runs: 2 to 3 s each on 4 vCPUs (AMD EPYC), summing to 41 s.", "Its runs, timed or not, include those on the perfect crystal, and any on an element, but not those behind its hull of competing phases."]}}